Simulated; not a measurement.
{"formula": "DyZrSb", "space_group": "I4/mmm", "property": "orbital make-up of the electronic states", "method": {"name": "r²SCAN+rVV10, with Löwdin's projections of the states", "program": "our DFT code", "known_error": "In our tests on 61 crystals, our DFT code and VASP agreed within 0.05 eV on a centre and 1 point on a share nine times in ten, but another choice of orbitals often changes a share by 10 to 60% of itself, and typically moves a centre by 0.1 eV, or by 0.3 for an early metal's d and 0.7 for a metal's p."}, "notes": ["Our DFT code projects the states on free atoms' orbitals, made orthogonal by Löwdin's method, and our own script averages over energy, so counts and shares are approximate.", "A shell's centre is the mean energy of the middle 80% of its filled states, over all its element's atoms, and its marks are the means around their 10% and 90% points. Its count includes its share of the bonds, so a formally empty shell has one too.", "Energies are from the Fermi level, and states are counted down to −17 eV. A shell may have gaps between its marks, so its centre is a mean and needn't be a level. Weight in a distant band can pull a mark far out, and the centre too.", "Densities of states are of both spins, and are converged to about 5%, except beside narrow peaks and in dips. Those at the Fermi level are averaged over about 0.1 eV, so beside a steep edge they take in its tail.", "The rest of the states lies in shells that aren't named, such as most elements' outer s, or in no orbital, as between the atoms. Most metals' empty p shells aren't projected on, so their neighbours' counts and shares take in part of that weight.", "The d shell of Dy is wide enough to take in part of the neighbours' states, so its weight in the filled states and at the Fermi level can be too high.", "These states are calculated without spin–orbit coupling, which would split Sb 5p.", "The remaining notes are on the crystal's structure and ground state.", "Dy is calculated as trivalent, with its 4f electrons held in the core, so their moment and levels are left out. Its PAW file is pslibrary's, regenerated with an added f projector that was set by agreement with VASP."], "caution": "The crystal's structure or ground state is in some doubt; see the notes after the results.", "structure": {"cell": {"a": 4.248, "c": 16.565}, "sites": [["Dy", "4e", 0, 0, 0.1769], ["Zr", "4c", 0, 0.5, 0], ["Sb", "4e", 0, 0, 0.3668]], "relaxed_in": "r²SCAN+rVV10", "starting_structure": "a calculated one from the Materials Project"}, "values": {"filled_shells": {"Dy 5d": {"electrons_per_atom": 2.3, "centre_eV": -1.9, "lower_mark_eV": null, "upper_mark_eV": -0.2}, "Zr 4d": {"electrons_per_atom": 3.2, "centre_eV": -1.49, "lower_mark_eV": -4.4, "upper_mark_eV": -0.3}, "Sb 5s": {"electrons_per_atom": 1.4, "centre_eV": -9.96, "lower_mark_eV": -10.4, "upper_mark_eV": -8.8}, "Sb 5p": {"electrons_per_atom": 3.7, "centre_eV": -3.27, "lower_mark_eV": -4.6, "upper_mark_eV": -2.0}}, "states_at_the_fermi_level_per_eV_per_atom": 0.9, "mean_states_per_eV_per_atom_in_ranges_from_the_fermi_level": {"−1.5 to 0 eV": 0.79, "−0.3 to 0 eV": 1.04, "0 to 0.3 eV": 0.73, "0 to 1.5 eV": 0.54}, "shares_at_the_fermi_level_percent": {"Dy 5d": 41, "Zr 4d": 41, "Sb 5p": 4, "the rest": 14}, "states_at_the_fermi_level_per_eV_per_atom_of_its_element": {"Dy 5d": 1.12, "Zr 4d": 1.1, "Sb 5s": 0.012, "Sb 5p": 0.097}}, "ground_state": {"method": "r²SCAN+rVV10", "program": "our DFT code", "energy_above_hull_meV_per_atom": 0, "magnetic_order_without_4f_moments": "antiferromagnetic", "kind_of_order_is_decided_in_this_method": false}, "notes_on_the_results": {"notes": ["Part of Dy 5d lies far down, among the s bands, which pull its lower mark down to −6.6 eV, so that isn't given as a value.", "Within 1.5 eV of the Fermi level the density of states, per eV and atom and averaged over about 0.1 eV, is highest (1.12) at −0.25 eV. It stays above half of that from −1.08 to +0.47 eV. Within 1.5 eV of the Fermi level it is lowest (0.29) at +0.75 eV.", "The remaining notes are on the crystal's structure and ground state.", "The magnetic order is undecided, since the lowest states are too close to rank with confidence. DFT often gives a metal weak moments, outside its 4f shells, that the real one lacks, so this one's may not be real.", "A further run with spin–orbit coupling ended with markedly other moments than the ground state's, which may or may not be the coupling's doing."]}, "run_times": {"this_property": ["Our DFT code, r²SCAN+rVV10 single point with density of states (12 atoms, 405 k-points, 2,048-point k-mesh for the density of states, spin-polarised): 4.7 min on 16 vCPUs (AMD EPYC)."]}}